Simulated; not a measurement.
{"formula": "Ba2YbTaO6", "space_group": "Fm-3m", "property": "relaxed structure and ground state", "method": {"name": "LDA", "program": "dft", "in_general": "The crystal is relaxed with density functional theory in a plane-wave PAW code, using LDA, the local density approximation, with spin. DFT starts from a learned potential's guess (PET-MAD or PET-OMat) where that lies near the starting structure, and from the starting structure too where the guess goes far. A few collinear magnetic orders are tried wherever a moment survives, and the relaxation keeps the starting symmetry unless such an order lowers it. All this is at 0 K, for perfectly ordered crystals, without zero-point energy, spin–orbit coupling, a Hubbard U or long-range dispersion forces.", "caveats": ["The ground state's runs didn't search the filling of the open d or f shell, so a state of lower energy, perhaps with a gap, may have been missed.", "Its PAW files were made for PBE, and in tests two programs' LDA formation energies typically differed by 0.01 eV per atom, and by 0.02 in oxides."]}, "notes": ["Yb's 4f electrons are in the valence. Functionals often place such levels poorly, and we haven't tested LDA on them."], "values": {"volume_Å3_per_atom": 14.21, "density_g_per_cm3": 8.47, "formation_energy_eV_per_atom": -3.389, "band_gap_eV": 0.0, "magnetic_order": "ferromagnetic", "net_spin_moment_μB_per_formula_unit": 1.0, "largest_atomic_spin_moment_μB": 0.82}, "structure": {"cell": {"a": 8.284}, "sites": [["Ba", "8c", 0.25, 0.25, 0.25], ["Yb", "4a", 0, 0, 0], ["Ta", "4b", 0.5, 0.5, 0.5], ["O", "24e", 0.2618, 0, 0]], "relaxed_in": "LDA", "starting_structure": "a measured one from the Crystallography Open Database", "before_relaxation": {"space_group": "Fm-3m", "cell": {"a": 8.39}, "sites": [["Ba", "8c", 0.25, 0.25, 0.25], ["Yb", "4a", 0, 0, 0], ["Ta", "4b", 0.5, 0.5, 0.5], ["O", "24e", 0.263, 0, 0]]}}, "measured": ["Measured at an unlisted temperature: a = 8.390 Å (Taira and Hinatsu, Journal of Solid State Chemistry 150, 31, 2000; COD 1522005). The relaxed volume is 3.7% smaller. In the measured cell, the relaxed fractional coordinates put every atom within 0.01 Å of its measured place."], "notes_on_the_results": {"notes": ["Relaxed Ba₂YbTaO₆: space group Fm-3m, 10 atoms in the primitive cell, 14.21 Å³ per atom, 8.47 g/cm³", "Neighbours: Ba has 12 O at 2.93 Å [BaO₁₂ cuboctahedron]. Yb has 6 O at 2.17 Å [YbO₆ octahedron]. Ta has 6 O at 1.97 Å [TaO₆ octahedron]. O has 1 Ta at 1.97 Å, 1 Yb at 2.17 Å and 4 Ba at 2.93 Å. The shortest Ba–Yb distance is 3.59 Å and Ba–Ta 3.59 Å.", "Formation energy: −3.389 eV per atom, from bcc Ba (space group Im-3m), fcc Yb (space group Fm-3m), bcc Ta (space group Im-3m) and O₂ molecules.", "Magnetism: ferromagnetic, with a net moment of 1.00 μB per formula unit (μ₀M = 0.082 T). The moments within atomic spheres, whose radii are about 0.4 of each atom's shortest bond and so grow with it, are Yb 0.82 μB.", "This is the lowest state found from nine collinear starts. On the structure relaxed from parallel spins, rougher runs with fewer k-points give the states these energies in meV per Yb, by the share of Yb–Yb pairs that are opposed: parallel, 0; 2/3 at 5.86 Å, +4.6; half at 5.86 Å, +32; no moments, +129. With the full k-points, and relaxed only where that promised a gain, the best other state lies 6.7 meV per Yb higher.", "Band gap (LDA): none, so it is a metal. The density of states at the Fermi level, averaged over about 0.1 eV, is 1.04 per eV per atom. Its spin polarisation is 100%, in favour of the minority spin. It is a half-metal: the majority spin has a gap of 3.07 eV, with the Fermi level 0.41 eV above the gap's lower edge."]}, "run_times": {"this_calculation": ["LDA single point, 15 runs: from 3 s (10 atoms, 5×5×5 k-mesh, light settings) to 71 s (10 atoms, 864 k-points, spin-polarised) on 4 vCPUs, summing to 6.2 min.", "LDA single point, 3 runs (spin-polarised): from 27 s (10 atoms, 864 k-points) to 7.3 min (40 atoms, 64 k-points, light settings) on 16 vCPUs, summing to 9.4 min.", "LDA relaxation, 2 runs (10 atoms, 7×7×7 k-mesh, spin-polarised, 6 steps): 70 to 77 s each on 4 vCPUs (Intel Xeon).", "LDA relaxation (10 atoms, 7×7×7 k-mesh, spin-polarised, 9 steps): 2.4 min on 16 vCPUs (AMD EPYC).", "LDA relaxation, with its SCF unconverged (10 atoms, 7×7×7 k-mesh, spin-polarised): 14 s on 16 vCPUs (AMD EPYC).", "LDA single point with band energies, 2 runs (10 atoms, 864 k-points, spin-polarised): 57 s (bands at 2 k-points) and 67 s (bands at 68 k-points) on 4 vCPUs (Intel Xeon).", "LDA single point with band energies, 2 runs (10 atoms, 864 k-points, spin-polarised): 20 s (bands at 2 k-points) and 43 s (bands at 68 k-points) on 16 vCPUs.", "Together these used 4.2 vCPU-hours."]}}